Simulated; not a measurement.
{"property": "capture of carriers at a defect's level", "host": "monoclinic HfO₂", "formula": "HfO2", "space_group": "P2_1/c", "defect": "Lu on a site of Hf next to a vacancy of O", "symbol": "Lu_Hf–v_O", "level": "(-1/-2)", "lies_on": "site 2 of O's 2 kinds (3 Hf at a mean 2.08 Å in the crystal)", "series": ["Capture at the levels of Lu_Hf–v_O in monoclinic HfO₂", "Capture at the (-1/-2) level of Lu_Hf in monoclinic HfO₂, alone and with a neighbouring defect", "Capture at the (-1/-2) level of v_O in monoclinic HfO₂, alone and with a neighbouring defect"], "method": "Every value is calculated by DFT, and not measured, in our plane-wave PAW DFT code. Each is under its method's name: the screened hybrid HSE06; DD-r²SCAN, which is r²SCAN with a share of 1/ε∞ = 0.22 of unscreened exact exchange; the middle-range hybrid HISS; or plain r²SCAN, whose gap is too narrow. The cell has 144 sites, on r²SCAN's lattice, with one mean-value k-point and smooth cutoffs centred on 510 eV (HSE06 and HISS) and 540 eV (DD-r²SCAN and r²SCAN). Each charge's start came from a search of many sites, shapes and spins in r²SCAN and HSE06, on an earlier build. HSE06 relaxed those starts. To find two states that a downhill path joins, one charge's structure is then given the other charge and relaxed. Each method relaxed both states at those spins, and followed each along the line through the minima, with closed shells kept unpolarised. Lower electronic states were searched for at both minima's structures, and not at the other points. The points take a looser SCF tolerance than the default, which moved a test's energy by under 0.2 meV. Where the carrier leaves its orbital on the defect, the difference of the two curves is extended as a straight line. Levels have Kumagai and Oba's correction (Phys. Rev. B 89, 195205), and count from that method's own band edges. The ions beyond the cell are added, as a second vibration that a point charge displaces, to the relaxation energies, Huang–Rhys factors, light, barriers and cross-sections. Cross-sections follow Alkauskas, Yan and Van de Walle (Phys. Rev. B 90, 075202), on each method's anharmonic curves. All take HSE06's electron–phonon coupling with the bands within 26 meV of the edge, uncorrected for the cell's charge, and a point charge's Sommerfeld factor at HSE06's harmonic mean mass. That analysis is by our own code. There is no spin–orbit coupling, dispersion term, vibrational entropy or narrowing of the gap by vibrations.", "lab_check": {"result": "This kind missed most of the marks that were set before it was compared with measurements. Only its levels passed. The figures are HSE06's, mostly for Si, Ge and GaN, and no gate oxide or silicon nitride was checked.", "levels": "Passed in HSE06 and DD-r²SCAN, and missed in the other two. 55 of 57 were found, and missed by 0.13 eV on average (10% of the gap), and by up to 0.67. DD-r²SCAN's missed by 0.13, HISS's by 0.18 and r²SCAN's by 0.28. Differences within a host missed by 0.14 eV, which is 90% of their mean size, though those over 0.2 eV had the right sign in 93% of pairs. The only three in oxides (Ga₂O₃ and ZnO) were all about 0.4 eV too shallow (34 to 71% of their depth). HSE06's gaps of GaN and AlN are 8% too narrow, and the other hybrids' 5 to 16% too wide. Oxides' gaps may be further off.", "relaxation_energies": "Missed. 20 were too large by 0.17 eV on average (53% of the measured mean), as an offset and not a factor, and the other hybrids' were larger still. In GaN about 0.07 eV of that comes from how the measured ones are defined. Changes within a host were good to 28%, and those over 0.1 eV had the right sign in 96% of pairs. Ten phonon energies were 37% too low, largely as they leave out the ions beyond the cell.", "light": "Missed. All 16 energies were too low, by 0.45 eV on average (17%; DD-r²SCAN's missed by 12% and HISS's by 11%) and by up to 1.3 in ZnO, though changes over 0.2 eV within a host all had the right sign. Ten widths in GaN were within 11% on average, but their order was unreliable.", "cross_sections": "Missed badly. 30 of 44 got a value. The 16 that release under three times their relaxation energy were off by a median factor of 10, and by up to 10⁵. The other 14 were off by a median factor of about 6,000, and by up to 10¹⁰ or more, nearly all too low, as were all 7 at attractive centres.", "barriers": "Missed. The cross-sections' own had a value for only 11, which missed by 0.02 eV on average, or as much as their size. Of the 16 classical barriers on the curves, 8 were under 0.1 eV, and the rest were 0.12 to 2.3 eV. So a high barrier or a small cross-section here doesn't show that the real capture is slow."}, "known_error": "A random sample, of 69 levels of 25 defects, was repeated in HSE06 in a cell about twice as large, at one k-point. In gaps over 2 eV the levels moved by 0.3% of the gap on average, the relaxation energies by 1.5% of their mean and the barriers by 5% of theirs. In narrower gaps those were 1.3%, 7% and 27%, the last mostly in a few cases. Cross-sections typically moved under twofold, but at worst by over 10⁵ (in Ge). By the later, fuller set of those repeats, about one in nine distances between the minima, and one in seven Huang–Rhys factors, moved by 10% or more. Searching 26 crossings in all coordinates changed their barriers by about 20% of their mean, and lowered 5 by over 0.1 eV. In a small cell, VASP's HSE06 repeated 172 sums of the two relaxation energies to 0.3% of their mean in the wider gaps, and to 0.5% in the narrower. In one more it ended in another electronic state, and was 55% higher. A barrier that rests on an extended curve is rough. Searching 61 defects again, with three times the random moves, found a lower state at 7 of their 183 stable charges (4%).", "definitions": "Q is the mass-weighted distance along the straight line from the higher charge's minimum (x = 0) to the lower's (x = 1). A charge's relaxation energy is its energy at the other's structure above its own minimum. Its phonon energy is from the cell's curvature along Q about that minimum, and its Huang–Rhys factor counts the phonons in its relaxation. A barrier on the curves is the least classical energy at which the two states meet, with the carrier at its band's edge. Tunnelling or a crossing off the line can make a real activation energy far lower, and a repulsive centre's field adds to it. Marcus's is (released − λ)²/4λ, for the mean relaxation energy λ, where the two are within twofold. A capture is inverted if it releases more than the final charge's relaxation energy. Light's energies are vertical ones, between the level and that band's edge. They're given where they lie in the gap and both charges keep the carrier on the defect, and don't show that it glows. A width is at half height, for a Gaussian. It takes one vibration along the line for all those in the cell, and so is narrower than they would give wherever soft and stiff ones both take part. A cross-section is for direct capture by many phonons alone, into one final structure, and is the coefficient over √(3kT/m), with the density-of-states mass. It leaves out capture through excited or hydrogen-like states, other vibrations, Auger capture and light, so a real one can be far larger. The carrier is taken to be in its band, though many oxides trap holes by themselves. A host's atom between the sites, with an empty site beside it, has sometimes just swung aside by about 1 Å, with its bonds whole. A small v is a vacancy.", "notes_with_values_in_HSE06_unless_they_name_another_method": ["In this host HSE06 traps a hole with no defect, about 0.11 eV from its band's edge. So a defect binds one only by as much as its level is deeper than that.", "Some of these results are doubtful; see the notes after them."], "band_gap_eV": {"HSE06": 5.72, "DD-r²SCAN": 6.58, "HISS": 6.58, "r²SCAN": 4.59}, "level_above_valence_band_eV": {"HSE06": 5.61, "DD-r²SCAN": 6.1, "HISS": 6.36, "r²SCAN": 4.74}, "distance_between_the_minima_u½Å": {"HSE06": 2.05, "DD-r²SCAN": 2.1, "HISS": 2.1, "r²SCAN": 1.94}, "longest_move_of_an_atom_Å": {"HSE06": 0.12, "DD-r²SCAN": 0.12, "HISS": 0.12, "r²SCAN": 0.11}, "part_of_each_relaxation_energy_from_ions_beyond_the_cell_eV": 0.28, "states": [{"charge": -1, "net_spin_μB": 0, "structure_in_HSE06": "One Lu lies on a 7-fold site of Hf, with 6 O at 2.13 to 2.38 Å. A 3-fold site of O is empty, 1.96 Å from the Lu.", "relaxation_energy_eV": {"HSE06": 0.82, "DD-r²SCAN": 0.87, "HISS": 0.89, "r²SCAN": 0.74}, "phonon_energy_meV": {"HSE06": 32, "DD-r²SCAN": 33, "HISS": 34, "r²SCAN": 32}, "Huang_Rhys_factor": {"HSE06": 20.0, "DD-r²SCAN": 21.0, "HISS": 21.0, "r²SCAN": 18.0}}, {"charge": -2, "net_spin_μB": 1, "structure_in_HSE06": "One Lu lies on a 7-fold site of Hf, with 6 O at 2.14 to 2.39 Å. A 3-fold site of O is empty, 1.94 Å from the Lu.", "relaxation_is_a_rough_one_from_an_extended_curve_in": "HSE06, DD-r²SCAN, HISS and r²SCAN", "relaxation_energy_eV": {"HSE06": 0.71, "DD-r²SCAN": 0.78, "HISS": 0.8, "r²SCAN": 0.61}, "phonon_energy_meV": {"HSE06": 31, "DD-r²SCAN": 32, "HISS": 32, "r²SCAN": 29}, "Huang_Rhys_factor": {"HSE06": 17.0, "DD-r²SCAN": 19.0, "HISS": 19.0, "r²SCAN": 15.0}}], "electron_capture": {"reaction": "Lu_Hf–v_O(-1) + e⁻ → Lu_Hf–v_O(-2)", "centre": "repulsive", "energy_released_eV": {"HSE06": 0.11, "DD-r²SCAN": 0.48, "HISS": 0.22, "r²SCAN": -0.15}, "barrier_rests_on_an_extended_curve_in": "DD-r²SCAN", "barrier_on_the_curves_eV": {"DD-r²SCAN": 0.03}, "Marcus's_barrier_eV": {"HSE06": 0.14, "DD-r²SCAN": 0.04, "HISS": 0.12, "r²SCAN": 0.25}, "absorbed_light_that_frees_the_carrier_eV": {"HSE06": 0.93, "DD-r²SCAN": 1.35, "HISS": 1.1, "r²SCAN": 0.59}, "direct_multiphonon_cross_section_at_300_K_cm²": {"HSE06": 8.9e-19, "DD-r²SCAN": 6.8e-17, "HISS": 2.7e-18, "r²SCAN": 4.7e-21}, "its_range_among_the_hybrids_in_decades": 1.9, "in_HSE06": {"coupling_eV_per_u½Å": 0.043, "coupling_taken_at": "Lu_Hf–v_O(-2)", "Sommerfeld_factor_at_300_K": 0.009, "coefficient_at_300_K_cm³_per_s": 8.4e-12, "cross_section_cm²": {"150 K": 2.4e-20, "450 K": 5.1e-18}, "its_activation_energy_near_300_K_eV": 0.12}}, "hole_capture": {"reaction": "Lu_Hf–v_O(-2) + h⁺ → Lu_Hf–v_O(-1)", "centre": "attractive", "energy_released_eV": {"HSE06": 5.61, "DD-r²SCAN": 6.1, "HISS": 6.36, "r²SCAN": 4.74}, "barrier_on_the_curves_eV": {"HSE06": "over 2.5", "DD-r²SCAN": "over 2.5", "HISS": "over 2.5", "r²SCAN": "over 2.5"}, "Marcus's_barrier_eV": {"HSE06": "over 2.5", "DD-r²SCAN": "over 2.5", "HISS": "over 2.5", "r²SCAN": "over 2.5"}, "emitted_light_eV": {"HSE06": 4.79, "DD-r²SCAN": 5.23, "HISS": 5.47, "r²SCAN": 4.0}, "its_width_at_0_K_eV": {"HSE06": 0.48, "DD-r²SCAN": 0.49, "HISS": 0.5, "r²SCAN": 0.47}, "doubts_on_the_cross_section": "In HSE06 the capture releases over three times its relaxation energy, where one vibration gives far too little, and other routes usually take over. An attractive centre often captures much faster through its hydrogen-like states.", "direct_multiphonon_cross_section_at_300_K_cm²": {"HSE06": "under 1e-24", "DD-r²SCAN": "under 1e-24", "HISS": "under 1e-24", "r²SCAN": "under 1e-24"}, "in_HSE06": {"coupling_eV_per_u½Å": 0.0072, "coupling_taken_at": "Lu_Hf–v_O(-2)", "Sommerfeld_factor_at_300_K": 30.0}}, "agreement_between_methods": {"the_level_lies": {"in the gap's upper half": "HSE06, DD-r²SCAN and HISS", "outside the gap": "r²SCAN"}, "the_lower_barrier_on_the_curves_is": {"the electron's": "HSE06, DD-r²SCAN, HISS and r²SCAN"}, "the_electron's_capture_is": {"not inverted": "HSE06, DD-r²SCAN, HISS and r²SCAN"}, "the_hole's_capture_is": {"inverted": "HSE06, DD-r²SCAN, HISS and r²SCAN"}, "range_of_λ_among_the_hybrids_as_percent_of_its_mean": 10}, "atoms_in_HSE06": {"orbital_that_takes_the_carrier": "By Löwdin's projections at x = 0.5 and one k-point, which can make like atoms differ, it has 39% on Hf1 (mostly d), 14% on Hf3 (mostly d), 7% on Hf2 (mostly d) and 6% on Hf4 (mostly d), and 6% on the half of the atoms that is furthest from the defect.", "bonds_and_near_distances_that_change_most_Å_from_-1_to_-2": ["Hf1–Hf3 3.41 → 3.28", "Hf5–O11 2.255 → 2.157", "Hf2–Hf1 3.325 → 3.228", "O13–Hf1 2.373 → 2.458", "O7–Hf3 2.252 → 2.175", "Hf1–Lu1 3.730 → 3.658", "Hf1–O11 2.165 → 2.223", "Hf1–O12 2.156 → 2.213", "Hf1–O9 2.048 → 2.102", "Hf2–Lu1 3.265 → 3.232"], "shortest_distances_between_a_vacancy's_neighbours_Å": ["Hf–Lu 3.26 → 3.23 (3.31 in the perfect crystal)", "Hf–Hf 3.32 → 3.23 (3.41 in the perfect crystal)", "Hf–Lu 3.73 → 3.66 (3.91 in the perfect crystal)"], "columns": "atom | place at x = 0, in Å from the defect's middle | move to x = 1, in Å | moments at x = 0 and 1, in μB | Bader charges likewise", "nearest_atoms": ["Lu1 | -0.83 0.50 -0.14 | 0.02 -0.01 -0.01 | 0.00 0.01 | 2.10 2.09", "Hf1 | 1.96 -1.95 -0.51 | 0.00 0.07 0.01 | 0.00 0.39 | 2.09 1.85", "O1 | 0.32 2.14 -0.89 | -0.02 0.03 0.01 | 0.00 0.00 | -1.37 -1.38", "Hf2 | 1.56 0.13 2.05 | 0.00 -0.03 -0.03 | 0.00 0.06 | 2.31 2.19", "O2 | -0.11 1.22 1.81 | 0.01 0.00 -0.01 | 0.00 0.00 | -1.38 -1.38", "O3 | -1.60 -0.96 -1.60 | 0.00 0.00 0.00 | 0.00 0.00 | -1.42 -1.42", "O4 | -2.49 1.71 0.89 | 0.01 -0.01 -0.01 | 0.00 0.00 | -1.41 -1.42", "O5 | -2.04 -1.04 1.09 | 0.00 0.00 0.00 | 0.00 0.00 | -1.41 -1.42", "O6 | -2.06 1.65 -1.82 | 0.00 0.00 -0.01 | 0.00 0.00 | -1.41 -1.41", "O7 | 3.12 -0.98 1.07 | 0.07 0.01 0.03 | 0.00 0.03 | -1.44 -1.45", "O8 | 1.21 -1.31 -2.38 | 0.01 -0.02 -0.03 | 0.00 0.01 | -1.38 -1.39", "O9 | 0.26 -3.05 -0.81 | -0.02 0.01 -0.01 | 0.00 0.01 | -1.38 -1.38", "O10 | 0.40 -1.38 2.75 | -0.04 0.03 0.06 | 0.00 0.02 | -1.38 -1.38", "O11 | 3.55 -0.90 -1.53 | 0.10 -0.03 -0.06 | 0.00 0.04 | -1.42 -1.45", "O12 | 2.65 -3.48 0.84 | 0.02 0.01 0.01 | 0.00 0.01 | -1.41 -1.42", "Hf3 | 4.21 0.58 -0.14 | -0.07 -0.03 -0.01 | 0.00 0.15 | 2.77 2.67", "Hf4 | 2.43 0.15 -3.17 | 0.00 -0.01 0.03 | 0.00 0.06 | 2.77 2.73", "O13 | 3.11 -3.59 -1.78 | 0.02 -0.02 0.00 | 0.00 0.01 | -1.41 -1.40", "Hf5 | 4.64 -2.46 -2.74 | -0.01 0.00 -0.01 | 0.00 0.01 | 2.77 2.76"]}, "curves_in_HSE06": {"columns": "x | Q in u½Å | the cell's energy in eV above its own minimum, of Lu_Hf–v_O(-1) | of Lu_Hf–v_O(-2). Brackets mark a point that the curve leaves out, as one charge's electrons are changing their state there or before it, and a dash one that wasn't obtained.", "points": ["-2.28 | -4.68 | 2.588 | –", "-1.66 | -3.40 | 1.393 | –", "-1.08 | -2.21 | 0.595 | –", "-0.51 | -1.06 | 0.138 | (0.527)", "0.00 | 0.00 | 0.000 | (0.374)", "0.25 | 0.51 | 0.033 | 0.244", "0.50 | 1.03 | 0.132 | 0.114", "0.75 | 1.54 | 0.299 | 0.030", "1.00 | 2.05 | 0.534 | 0.000", "1.55 | 3.17 | 1.289 | 0.151", "2.08 | 4.27 | 2.352 | 0.610", "2.63 | 5.39 | 3.759 | 1.408", "3.19 | 6.54 | 5.575 | 2.607"]}, "host_crystal": {"primitive_cell_Å": ["5.1136 0.0000 -0.0068", "0.0000 5.1816 0.0000", "-0.8647 0.0000 5.2237"], "supercell_matrix": [[-1, 2, -1], [1, 2, 1], [2, -1, -1]], "nearest_image_Å": 12.4, "means_over_directions_in_r²SCAN": {"optical_permittivity": 4.55, "static_permittivity": 17.6, "mean_longitudinal_optical_phonon_meV": 83}, "masses_of_one_band_and_valley_in_HSE06": {"electron": {"density_of_states": 1.6, "harmonic_mean": 1.3}, "hole": {"density_of_states": 3.1, "harmonic_mean": 2.7}}}, "notes_on_the_results": {"notes_with_values_in_HSE06_unless_they_name_another_method": ["In the search for starts this pair at -2 lay above its separated parts at every Fermi level, so there it isn't bound, and would last only while they can't move.", "In r²SCAN the level lies outside the gap, so one of the two charges would give up its carrier to a band."]}, "run_times": ["HSE06 relaxation and search for lower electronic states in our DFT code, 3 runs (143 atoms): 33 to 47 s each on one H100.", "HSE06 in our DFT code: both charges' relaxations, the points of both curves, and the searches for lower electronic states (143 atoms): 222 s on one H100.", "HSE06 relaxation of the perfect supercell, and band edges in the primitive cell, in our DFT code (144 atoms): 19 s on one H200.", "HSE06 electron–phonon couplings with the band edges in our DFT code (143 atoms): 119 s on one H100.", "DD-r²SCAN in our DFT code: both charges' relaxations, the points of both curves, and the searches for lower electronic states (143 atoms): 301 s on one H100.", "DD-r²SCAN relaxation of the perfect supercell, and band edges in the primitive cell, in our DFT code (144 atoms): 17 s on one H200.", "HISS in our DFT code: both charges' relaxations, the points of both curves, and the searches for lower electronic states (143 atoms): 282 s on one H100.", "HISS relaxation of the perfect supercell, and band edges in the primitive cell, in our DFT code (144 atoms): 49 s on one H200.", "r²SCAN in our DFT code: both charges' relaxations, the points of both curves, and the searches for lower electronic states (143 atoms): 1,571 s on 32 vCPUs (AMD EPYC 9755).", "r²SCAN relaxation of the perfect supercell, and band edges in the primitive cell, in our DFT code (144 atoms): 20 s on 32 vCPUs (AMD EPYC)."]}